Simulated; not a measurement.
{"fragment": "CH3N(CH2)CH2", "formula": "C3H7N", "face": "RhAl(110)", "about": "Part of a network of reactions for the thermal atomic layer deposition of RhAl on itself. The slab was cut from the crystal at rev-vdW-DF2's lattice (a = 2.990 Å), and is 6.4 Å thick, with its lowest 50% of atoms held and Al and Rh outermost. In rev-vdW-DF2 it had the lowest surface energy of 8 endings of 5 low-index faces that aren't polar, each in its smallest cell, at chemical potentials midway between those of the film's equilibria with its two neighbouring solids. In rev-vdW-DF2's tests of this slab with Cl, CO and an adatom, a finer k-mesh than the energies' moved an energy of adsorption by up to 0.04 eV (2.3%), a wider cell (where the site was the same) by 0.009 eV (0.5%), and more held layers by 0.06 eV (3.7%), where the percentages are of those energies' mean size.", "method": "Plane-wave PAW DFT. rev-vdW-DF2 made the structures and vibrations, from starts that learned potentials proposed, and r²SCAN+rVV10, optB88-vdW and RPBE are single points on those structures. optB88-vdW is close kin to rev-vdW-DF2, so their agreement shows little, and RPBE has no dispersion, so it binds large fragments too weakly. A star marks what is adsorbed. Each fragment is alone in its cell on a clean face, where a film that grows is crowded and rough. Energies are electronic, with no zero-point energy unless they say so. The slab is Al32Rh32, with its lowest 32 atoms held, in a cell of 1.01 nm² by 25 Å, with a dipole correction. Its k-mesh is 2×2 shifted for structures and 3×3 for energies, which are extrapolated from a Gaussian smearing of 0.2 eV. Each energy had a search for lower electronic states. rev-vdW-DF2's also tested for a magnet, and the other methods have spin only where it found one. Free molecules and solids were relaxed in rev-vdW-DF2 too, in cells and meshes of their own, and each method has one cutoff for them and the slab. Atoms count as bonded within 1.22 times the sum of their covalent radii plus 0.1 Å, and hollows of different stacking aren't told apart. Wavenumbers are with the slab held still, so by the reduced mass the stretch of a bond to one of its atoms is too low, by up to about half where that atom is much the lighter.", "search": "The learned potential PET-MAD relaxed 112 starts, which were made by docking it at random sites. It then tried 64 changes to the lowest. Another learned potential relaxed 144 more starts. DFT relaxed 3 of the proposed structures.", "known_errors": ["Against 9 binding energies of H, O and small molecules on Ru, Rh and Ir, derived from measurements, the mean absolute error was 0.33 eV (29% of the mean size) in rev-vdW-DF2, 0.49 (43%) in r²SCAN+rVV10, 0.33 (29%) in optB88-vdW and 0.29 (25%) in RPBE. In rev-vdW-DF2, all of them were too strong. RPBE's error is mostly that of NH₃ and two alkanes, which it binds too weakly or not at all. In rev-vdW-DF2, 7 differences between them of over 0.2 eV (0.61 on average) were 25% off, and 100% had the right sign. So rev-vdW-DF2 missed our pass mark (0.2 eV and 25%, with differences under 50% off and 85% right in sign). Trends between faces are barely tested. No measured case had a halogen, a precursor or a large ligand, or was on Mo or a compound.", "A random 75 early fragments were searched again, about three times as hard and from another seed. In rev-vdW-DF2 that found a state over 0.1 eV lower (3% of a mean formation energy) in 6 of them, by at most 0.8 eV. The larger ones among them had had about 50 to 65 starts on PET-MAD, where later ones have 112."], "formation_energy_eV": {"reaction": "3 CH4(g) + NH3(g) → CH3N(CH2)CH2* + 4 H2(g)", "rev-vdW-DF2": 2.52, "r²SCAN+rVV10": 2.83, "optB88-vdW": 2.52, "RPBE": 4.13, "range": "1.61 eV, 54% of their mean size (0.31 eV without RPBE)", "signs": "agree"}, "in_rev-vdW-DF2": {"bonded": "C to 1 Rh (×2); N to 1 Al", "bonds_to_the_slab_Å": {"C1–Rh(s)": [2.15], "N4–Al(s)": [2.01], "C5–Rh(s)": [2.15]}, "own_bonds_Å": {"C1–N4": 1.5, "N4–C5": 1.5, "N4–C8": 1.48}, "bader_charge_e": -0.62, "bader_charges_e": {"C1": 0.09, "N4": -1.15, "C5": 0.09, "C8": 0.3}, "work_function_eV": {"clean": 5.05, "with_it": 4.3}, "d_band_centre_of_the_bonded_atoms_when_clean_eV": -1.61, "largest_move_of_a_slab_atom_Å": 0.12, "poses_and_their_eV_above_it_on_the_structures_mesh": [["C to 1 Rh (×2); N to 1 Al", 0.0], ["C to 1 Rh (×2); N to 1 Al", 0.11], ["C to 1 Rh (×2)", 0.62]], "structure_Å": "C1 0.00 0.00 1.92; H2 -0.66 0.62 2.55; H3 0.00 -1.02 2.34; N4 1.40 0.51 2.00; C5 1.42 2.00 1.92; H6 2.38 2.34 2.33; H7 0.62 2.42 2.56; C8 2.14 -0.02 3.17; H9 1.66 0.32 4.11; H10 2.15 -1.11 3.12; H11 3.18 0.35 3.13; Rh(s) -0.74 0.18 -0.09; Al(s) 1.94 0.12 0.11; Rh(s) 1.00 2.63 -0.09"}, "run_times": ["a search for a fragment's poses with the learned potential PET-MAD (75 atoms): 271 s on 16 vCPUs (AMD EPYC).", "relaxations with a learned potential, and not DFT (75 atoms): 17 s on one shared H100.", "rev-vdW-DF2 relaxation of a slab, 4 runs (64 to 75 atoms): 21 to 249 s each on 16 vCPUs (AMD EPYC).", "rev-vdW-DF2 single point on a slab, with a search for lower electronic states, 3 runs (64 to 75 atoms): 12 to 826 s each on 16 vCPUs (AMD EPYC, Intel Xeon).", "r²SCAN+rVV10 single point on a slab, with a search for lower electronic states, 2 runs (64 to 75 atoms): 72 to 140 s each on 16 vCPUs (AMD EPYC).", "optB88-vdW single point on a slab, with a search for lower electronic states, 2 runs (64 to 75 atoms): 21 to 29 s each on 16 vCPUs (AMD EPYC).", "RPBE single point on a slab, with a search for lower electronic states, 2 runs (64 to 75 atoms): 18 to 38 s each on 16 vCPUs (AMD EPYC, Intel Xeon).", "rev-vdW-DF2 force constants of an adsorbate by finite differences in the DFT code, 2 runs (75 atoms): 252 to 546 s each on 16 vCPUs (AMD EPYC, Intel Xeon)."]}